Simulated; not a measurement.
{"material": "amorphous Sb₄₉Te₅₁", "nominal_atomic_percent": {"Sb": 49.0, "Te": 51.0}, "how_its_cells_were_made": "A learned potential (a NEP) cooled 6 melts of about 100 atoms (starting temperature 1200 K) at 0.7 to 6.3 K/ps, under 0.3 GPa, and another, PET-MAD, annealed them. VASP, in r²SCAN+rVV10 without spin, then relaxed each glass's atoms and volume at 0 K. The melts were cooled under a load, which was chosen to bring six trial glasses near their measured densities. So fast a quench leaves more disorder than a real glass has, and the composition may really crystallise or unmix.", "cells": 6, "density": {"method": "The volume that VASP's r²SCAN+rVV10 gave after the learned potential's quench.", "known_error": "It was about 4% under the measured density in 32 chalcogenide glasses and films.", "g_per_cm3": 5.92}, "thermal_conductivity": {"method": "Calculated by the harmonic theory of Allen and Feldman, in r²SCAN+rVV10 without spin, by our plane-wave PAW DFT code. That relaxed each cell's atoms again at its volume, to 0.003 eV/Å, and found its force constants by perturbation theory, at 300 eV and Γ. They were interpolated to 4×4×4 wavevectors, with the long-ranged forces of the Born charges. Those forces are left out in cells 2, 3, 4, 5 and 6, and the levels there are smeared by 0.05 eV. A mode's diffusivity sums its couplings to the others by the heat flux, and we gave that sum's delta function a Gaussian's standard deviation of 0.26 to 0.28 meV, which is four spacings of the lower half of the modes. The modes have Bose–Einstein statistics, and the structure is frozen at every temperature. Anharmonicity, the long free paths of sound waves, any electrons' heat and a film's interfaces are left out.", "known_error": "It usually reads low, and it failed its check on changes. For about 35 chalcogenide glasses and films at room temperature, it gave a median of about 0.75 of the measured value, and 0.6 to 1.15 for eight in ten. Most bulk selenides read about 0.7, as did Ge₂Sb₂Te₅, the best-measured film, while one laboratory's films and two Te-rich glasses mostly read high. It followed the changes among bulk Ge–Ga–Se glasses, but among like tellurides it did worse than assuming none. Other temperatures are unchecked, and many such glasses soften or crystallise below 600 K.", "numerical_tests": "In tests on about ten chalcogenide cells, another k-point moved the value at 300 K by up to 4%, and the recommended 500 eV by about 1% at most. Leaving out the Born charges' forces lowered it by 2 to 6%. VASP's force constants, with our own sum, gave 7% more in one cell. Twice the atoms moved GeSe₂'s by −1 ± 3%.", "cautions": ["Some of these results are doubtful; see the notes after them."], "at_300_k_w_per_m_k": 0.166, "its_standard_error_over_the_cells": 0.005, "by_cell_at_300_k_w_per_m_k": {"1": 0.163, "2": 0.157, "3": 0.154, "4": 0.172, "5": 0.186, "6": 0.16}, "thermal_diffusivity_at_300_k_mm2_per_s": 0.143, "by_temperature_w_per_m_k": {"100 K": 0.155, "150 K": 0.161, "200 K": 0.164, "250 K": 0.165, "300 K": 0.166, "400 K": 0.166, "500 K": 0.167, "600 K": 0.167}, "notes_on_the_results": {"cautions": ["In cells 1, 2 and 4, some interpolated modes away from Γ are imaginary, and are left out.", "In cell 2, halving or doubling the Gaussian changes the value at 300 K by 13%.", "In cell 2, halving or doubling the Gaussian changes the value at 100 K by 14%.", "Cell 3: Its response to a field was very uneven, or off by over 10% by the program's estimate, so it was run again without the field."]}}, "minimum_thermal_conductivity": {"method": "Cahill and Pohl's formula, for comparison, with the speeds of sound from Voigt's averages of VASP's r²SCAN+rVV10 elastic constants. For those a learned potential proposed how the ions follow a strain.", "known_error": "It reads high. For about 35 chalcogenides, the value at 300 K was a median 1.3 times the measured one, and 1.1 to 2.1 for eight in ten. Such cells' Young's moduli average about 14% under the measured ones, so the speeds are probably a little low.", "longitudinal_and_transverse_speeds_km_per_s": [2.27, 1.21], "at_300_k_w_per_m_k": 0.24, "at_high_temperature_w_per_m_k": 0.24}, "thermodynamics": {"method": "Our harmonic sums over the same r²SCAN+rVV10 modes of our DFT code, at constant volume.", "known_error": "They weren't checked against measurements. They leave out anharmonicity, expansion, the glass transition and the configurational entropy.", "heat_capacity_j_per_g_k": {"100 K": 0.17, "150 K": 0.185, "200 K": 0.191, "250 K": 0.194, "300 K": 0.196, "400 K": 0.198, "500 K": 0.198, "600 K": 0.199}, "vibrational_entropy_at_300_k_j_per_k_and_mole_of_atoms": 50.4, "zero_point_energy_mev_per_atom": 16.8}, "vibrations": {"method": "Our sums over the same harmonic r²SCAN+rVV10 modes and Allen–Feldman diffusivities of our DFT code, with the cells pooled. A participation ratio is 1 where all atoms share a mode's energy equally.", "known_error": "They weren't checked against measurements. In four cells of various glasses, VASP's wavenumbers agreed within about 5 cm⁻¹ (root mean square). So small a cell describes the lowest band poorly, and overstates a localised mode's participation ratio.", "columns": ["per cent of the modes", "their mean diffusivity in mm²/s", "per cent of the conductivity at 300 K", "their mean participation ratio at Γ", "per cent of the infrared intensity at Γ, by the Born charges of cell 1"], "by_wavenumber_per_cm": {"0 to 20": [3.5, 0.543, 13.7, 0.43, 2.5], "20 to 40": [13.2, 0.281, 26.5, 0.52, 5.5], "40 to 60": [17.6, 0.192, 24.1, 0.51, 9.3], "60 to 80": [15.1, 0.14, 15.0, 0.46, 11.1], "80 to 100": [9.4, 0.089, 5.9, 0.29, 20.1], "100 to 120": [7.0, 0.066, 3.2, 0.2, 19.3], "120 to 140": [10.5, 0.064, 4.7, 0.28, 16.9], "140 to 160": [14.9, 0.052, 5.4, 0.29, 9.7], "160 to 180": [8.5, 0.026, 1.5, 0.17, 4.9], "180 to 200": [0.1, 0.001, 0.0, 0.04, 0.7]}}, "notes_on_the_results": {"remarks": ["4 of the 6 melts showed Bragg peaks at first, and ended amorphous only when cooled again, faster."]}, "run_times": ["r²SCAN+rVV10 relaxation, perturbation theory with a field and Allen–Feldman sums in our DFT code, 2 runs (98 atoms): 3,155 to 3,703 s each on 16 vCPUs (AMD EPYC).", "r²SCAN+rVV10 relaxation, perturbation theory and Allen–Feldman sums in our DFT code, 5 runs (98 to 102 atoms): 2,648 to 3,965 s each on 16 vCPUs (AMD EPYC)."]}